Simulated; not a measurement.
{"material": "amorphous Sn₇₁Ga₂₉ oxide", "family": "amorphous oxide semiconductors", "design": {"base": "Sn", "second": "Ga", "second_percent": 29, "third": null, "third_percent": 0, "fourth": null, "fourth_percent": 0}, "nominal_atomic_percent": {"Ga": 10.16, "O": 64.97, "Sn": 24.87}, "method": "One cell of this glass, which learned potentials quenched from the melt and DFT then relaxed. One cell's values scatter about the glass's. Springs kept the hot anions from pairing. So fast a quench leaves more disorder than a real glass has, and the composition may really crystallise or unmix. VASP then calculated the cells in r²SCAN+rVV10 at one k-point, without spin. A cell counts as relaxed if no force is over 0.15 eV/Å. A learned potential proposes how the ions follow a strain or a field, and directions in which it slides are pinned. That can leave one cell's modulus a fifth too high. The moduli are Voigt's averages, an upper bound. Neighbours are counted within 1.32 times the cation's usual distance to its three nearest anions, and their means are over the cations. The mean bond length averages each kind of bond's median. The formation energy is from the elements' crystals and molecules, whose runs had their own cutoff and k-meshes, with no correction. The electrons' responses are plain r²SCAN's. ε∞ is from our DFT code, by perturbation theory on a 3×3×3 mesh, with the cells as VASP had relaxed them. The ions' part of κ is VASP's, with Born charges from a finite field at one k-point. The spectrum is VASP's, of independent electrons on a 3×3×3 mesh, with the empty bands raised by HSE06's shift. Tauc's line is fitted where α is 30,000 to 200,000 per cm, and no gap is given where it ends well below the cells' lowest transitions. The index is at 633 nm, from our DFT code's ε∞, with that spectrum's dispersion.", "check_against_measurements": {"summary": "Against measurements on dense films and bulk glasses of oxides and oxynitrides, this method's mean error, and its root-mean-square error in a change, were: density 1% low and 5% (45 cases); Young's modulus 18% low and 21% (29 cases); index 1% high and 3% (34 cases); dielectric constant κ 3% low and 37% (76 cases); Tauc gap 13% low and 23% (31 cases, and 1 with no value). Over amorphous materials of all sorts, they were 1% high and 2% for 50 bond lengths, and 1% high and 13% for 53 coordination numbers. No formation energy or thermal conductivity was compared. Those cases had ε∞ from VASP's finite field at one k-point, so the index and κ with our DFT code's ε∞ haven't been compared with measurements.", "properties": {"density": {"bar": "met", "least_change_taken_as_resolved": "12%"}, "Young's modulus": {"bar": "missed, with an error in a change of 21% (23% among films), against a bar of 11% and 64% for predicting no change", "least_change_taken_as_resolved": "26%"}, "refractive index": {"bar": "missed, with an error in a change of 4.1% among films, against a bar of 3.5% and 19% for predicting no change", "least_change_taken_as_resolved": "7%"}, "dielectric constant κ": {"bar": "missed, with an error in a change of 37% (45% among films), against a bar of 15% and 90% for predicting no change", "least_change_taken_as_resolved": "57%"}, "mean bond length": {"bar": "missed, with an error in a change of 2.7% among films, against a bar of 2% and 22% for predicting no change", "least_change_taken_as_resolved": "4%"}, "mean coordination number": {"bar": "missed, with an error in a change of 13% (15% among films), against a bar of 10% and 69% for predicting no change", "least_change_taken_as_resolved": "17%"}}}, "atoms_in_the_cell": {"Ga": 10, "O": 65, "Sn": 25}, "density_g_per_cm3": 6.311, "youngs_modulus_gpa": 115.353, "mean_coordination": 5.543, "mean_bond_length_angstrom": 2.031, "formation_energy_ev_per_atom": -1.807, "static_dielectric_constant": 14.19, "refractive_index": 2.086, "bulk_modulus_gpa": 123.564, "shear_modulus_gpa": 42.901, "electronic_dielectric_constant": 4.158, "hse06_gap_between_levels_at_gamma_ev": 2.375, "failures": [], "structure_from_the_learned_potential": {"cubic_cell_side_angstrom": 10.748, "positions_angstrom": {"Ga": [[6.101, 0.34, 5.272], [8.021, 4.767, 5.988], [2.563, 0.339, 0.478], [9.351, 7.396, 3.604], [1.316, 10.05, 8.142], [2.296, 1.958, 3.716], [3.105, 3.939, 6.566], [6.97, 7.743, 6.023], [7.873, 7.295, 0.812], [0.018, 5.985, 10.603]], "O": [[9.249, 2.938, 3.181], [9.724, 4.086, 5.913], [7.319, 10.49, 6.613], [4.552, 10.561, 6.309], [1.349, 9.869, 1.288], [3.047, 1.263, 2.2], [7.706, 2.493, 1.175], [9.659, 0.497, 0.941], [4.979, 5.593, 8.953], [3.462, 7.887, 9.503], [5.868, 10.048, 9.81], [4.926, 4.534, 6.384], [8.333, 1.207, 9.259], [2.662, 5.748, 7.069], [6.665, 5.036, 1.757], [6.337, 3.48, 10.085], [1.516, 1.87, 10.705], [1.242, 5.754, 1.355], [0.164, 7.741, 10.035], [4.399, 5.198, 3.637], [1.336, 3.497, 6.68], [2.054, 0.748, 7.197], [7.456, 3.683, 7.477], [4.003, 9.899, 1.186], [7.621, 0.362, 4.106], [4.517, 7.067, 1.818], [10.391, 2.537, 8.312], [2.286, 10.433, 4.307], [0.106, 10.526, 9.498], [10.643, 10.424, 6.625], [1.474, 3.448, 2.711], [9.543, 5.507, 3.363], [6.39, 7.426, 10.431], [1.605, 5.476, 4.363], [8.372, 8.422, 4.946], [5.56, 7.725, 4.745], [1.196, 4.765, 9.664], [5.159, 10.332, 3.835], [0.029, 6.205, 6.708], [0.179, 8.065, 4.661], [10.238, 8.289, 2.163], [3.271, 8.05, 6.293], [3.508, 4.435, 1.11], [6.857, 0.185, 1.47], [2.609, 7.865, 3.632], [9.646, 5.706, 8.946], [3.74, 2.899, 8.062], [6.911, 4.84, 4.459], [2.957, 10.606, 9.38], [4.83, 1.719, 0.398], [9.125, 1.582, 5.995], [10.204, 3.457, 0.497], [9.072, 5.914, 0.708], [10.071, 10.626, 3.61], [6.213, 2.114, 5.72], [5.859, 8.09, 7.535], [7.875, 6.37, 6.734], [5.877, 1.542, 8.392], [3.439, 2.791, 4.966], [5.476, 2.581, 2.851], [1.132, 8.315, 7.596], [8.47, 8.797, 10.646], [7.592, 7.439, 2.615], [0.692, 2.096, 4.613], [8.667, 8.744, 7.835]], "Sn": [[7.663, 1.679, 7.313], [0.101, 4.495, 7.876], [5.983, 6.402, 3.237], [8.649, 4.238, 1.746], [4.994, 0.646, 2.173], [0.04, 4.036, 4.153], [5.339, 3.663, 1.066], [10.12, 7.493, 8.103], [1.6, 3.747, 0.7], [10.231, 1.683, 10.134], [0.939, 9.373, 3.261], [1.577, 7.022, 5.751], [2.796, 5.984, 2.644], [0.363, 1.649, 6.521], [6.669, 1.236, 10.394], [9.06, 10.279, 5.379], [5.571, 3.879, 8.268], [4.659, 8.339, 0.202], [8.553, 1.077, 2.526], [3.946, 0.874, 7.936], [5.308, 3.558, 4.633], [4.103, 6.961, 7.878], [3.841, 9.192, 4.795], [7.114, 8.773, 9.006], [10.352, 9.35, 0.379]]}}, "structure_relaxed_by_dft": {"cubic_cell_side_angstrom": 10.738, "positions_angstrom": {"Ga": [[6.091, 0.343, 5.266], [8.028, 4.772, 5.988], [2.564, 0.342, 0.474], [9.349, 7.385, 3.597], [1.318, 10.021, 8.131], [2.297, 1.895, 3.733], [3.107, 3.929, 6.558], [6.96, 7.752, 6.029], [7.852, 7.286, 0.81], [0.021, 5.976, 10.592]], "O": [[9.246, 2.921, 3.178], [9.723, 4.066, 5.906], [7.309, 10.476, 6.616], [4.544, 10.548, 6.309], [1.35, 9.859, 1.277], [3.051, 1.267, 2.178], [7.698, 2.496, 1.176], [9.654, 0.494, 0.938], [4.956, 5.585, 8.962], [3.422, 7.884, 9.483], [5.852, 10.076, 9.779], [4.93, 4.541, 6.384], [8.332, 1.209, 9.25], [2.643, 5.734, 7.072], [6.661, 5.041, 1.765], [6.344, 3.491, 10.076], [1.522, 1.874, 10.68], [1.251, 5.758, 1.356], [0.155, 7.733, 10.008], [4.39, 5.204, 3.655], [1.336, 3.485, 6.671], [2.063, 0.739, 7.184], [7.46, 3.69, 7.477], [4.009, 9.884, 1.182], [7.611, 0.351, 4.098], [4.504, 7.046, 1.817], [10.377, 2.526, 8.306], [2.279, 10.463, 4.292], [0.11, 10.517, 9.486], [10.639, 10.393, 6.613], [1.475, 3.43, 2.714], [9.536, 5.493, 3.362], [6.363, 7.434, 10.417], [1.606, 5.483, 4.36], [8.378, 8.406, 4.951], [5.552, 7.736, 4.74], [1.213, 4.753, 9.653], [5.136, 10.334, 3.824], [0.008, 6.18, 6.691], [0.193, 8.057, 4.652], [10.233, 8.273, 2.147], [3.261, 8.04, 6.274], [3.508, 4.429, 1.12], [6.858, 0.18, 1.46], [2.614, 7.901, 3.588], [9.625, 5.673, 8.941], [3.736, 2.9, 8.066], [6.909, 4.852, 4.459], [2.957, 10.584, 9.373], [4.827, 1.726, 0.384], [9.122, 1.573, 5.993], [10.197, 3.456, 0.502], [9.058, 5.906, 0.705], [10.063, 10.608, 3.599], [6.222, 2.123, 5.707], [5.838, 8.077, 7.541], [7.882, 6.379, 6.747], [5.875, 1.559, 8.376], [3.444, 2.78, 4.966], [5.471, 2.585, 2.849], [1.112, 8.282, 7.576], [8.456, 8.792, 10.629], [7.58, 7.448, 2.618], [0.687, 2.079, 4.616], [8.649, 8.746, 7.828]], "Sn": [[7.664, 1.686, 7.307], [0.112, 4.48, 7.875], [5.977, 6.405, 3.244], [8.642, 4.234, 1.748], [4.999, 0.649, 2.157], [0.048, 4.018, 4.149], [5.34, 3.665, 1.063], [10.075, 7.463, 8.084], [1.606, 3.741, 0.708], [10.229, 1.681, 10.128], [0.945, 9.362, 3.245], [1.562, 7.013, 5.767], [2.791, 5.981, 2.657], [0.369, 1.638, 6.524], [6.668, 1.244, 10.378], [9.056, 10.267, 5.374], [5.573, 3.881, 8.264], [4.617, 8.307, 0.205], [8.55, 1.068, 2.523], [3.946, 0.875, 7.94], [5.307, 3.562, 4.629], [4.085, 6.948, 7.871], [3.826, 9.198, 4.789], [7.093, 8.793, 9.0], [10.342, 9.336, 0.369]]}}, "run_times": ["r²SCAN response to a field in our DFT code, 4 runs (97 to 100 atoms): 25 to 29 s each on one H100."]}